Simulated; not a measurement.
{"formula": "SrPb2PtO6", "space_group": "P2_1/c", "property": "optical response and colour of a metal", "method": {"name": "r²SCAN", "program": "dft", "known_error": "In our tests on 21 metals, its reflectance near 633 nm missed the measured one by 4 percentage points in the median, but by 19 to 28 in copper, TiN and AuAl₂, and in an earlier test by 38 in VN."}, "notes": ["The spectrum is that of independent particles, without local fields or spin–orbit coupling. The free electrons' damping isn't calculated, but taken as 0.1 eV. The transitions between bands are smeared by 0.1 eV, and their lifetimes, which would smooth peaks and dips, are left out.", "A reflectance is a flat surface's at normal incidence, and the colour is that of its mirror reflection in daylight. They and ε are means over polarisations. The film is free-standing and has that mean ε, and the sunlight is AM1.5G. The sphere is far smaller than the wavelength, and a value for a range is a mean over photon energy. The dip is the lowest clear local minimum from 390 to 750 nm, and its place is only rough."], "caution": "Some of these results are doubtful; see the notes after them.", "values": {"unscreened_plasma_energy_of_free_electrons_eV": null, "polarisation_of_plasmon_and_onset": "none, as they are those of the mean ε", "lowest_plasmon_eV": null, "interband_onset_eV": null, "reflectance_percent": {"450 nm": 22, "550 nm": 17, "633 nm": 14, "650 nm": 15}, "permittivity_at_633_nm": {"ε1": 3.2, "ε2": 2.2}, "dip_in_reflectance": {"wavelength_nm": 620, "reflectance_percent": 14}, "interband_ε2": {"0.5 eV": 24, "0.75 eV": 6.0, "1 eV": 3.0, "1.25 eV": 4.7, "1.5 eV": 5.6, "2 eV": 2.0, "3 eV": 4.2, "5 eV": 5.7}, "colour_CIELAB": {"L*": 48, "a*": -4, "b*": -9, "C*": 10}, "sunlight_absorbed_by_an_opaque_piece_percent": 75, "daylight_through_a_10_nm_film_percent": 76, "width_of_hyperbolic_range_eV": 0.02, "absorption_of_a_small_sphere_in_water_um2_per_um3": {"400 to 700 nm": 9.8, "700 to 1350 nm": 11}, "mean_interband_ε2_from_800_to_2500_nm": 6.8}, "structure": {"cell": {"a": 5.64, "b": 6.237, "c": 9.96, "beta": 123.81}, "sites": [["Sr", "2a", 0, 0, 0], ["Pb", "4e", 0.2163, 0.0326, 0.7239], ["Pt", "2d", 0.5, 0, 0.5], ["O", "4e", 0.1773, 0.1586, 0.4794], ["O", "4e", 0.2155, 0.7388, 0.8872], ["O", "4e", 0.4181, 0.111, 0.2903]], "relaxed_in": "r²SCAN", "starting_structure": "a calculated one from the Alexandria database"}, "ground_state": {"method": "r²SCAN", "program": "dft", "energy_above_hull_meV_per_atom": 72, "magnetic_order": "none"}, "notes_on_the_results": {"notes": ["In this method it is a semimetal, whose few free carriers depend on how the Fermi level is smeared. Their plasma energy comes out about 1.5 eV (1.8 along b, 1.6 at 7° from a and 0.9 nearly perpendicular to the ab plane), which is too rough to count as a value, and the plasmon gets none either.", "Up to 8 eV, the mean ε₂ of the transitions between bands has local peaks of 5.6 at 1.5 eV, 4.3 at 3.1 eV and 7.7 at 7.0 eV. It is already over 1 at 0.3 eV, the lowest energy that is looked at, so no onset is given.", "At 633 nm, depending on the polarisation, the reflectance runs from 13 to 15%, a contrast of 2 points.", "Between 0.5 and 5 eV, a small sphere of it in water absorbs with its most prominent peak at 0.88 eV, where its cross-section for each volume is 17 μm² per μm³ and ε is −2.4 + 2.9i for the polarisation that absorbs most. By 5 eV that cross-section has risen further, to 29. The sphere's plasmon needs ε₁ near −3.5 and a small ε₂.", "From 7.54 eV to 8 eV, the highest that is looked at, ε₁ is negative for one polarisation and positive for another, and that is the widest of several such stretches. But to count as hyperbolic it has to be larger in size than ε₂ in both, and no such range is 0.05 eV wide. Within that stretch it comes nearest at 7.69 eV, where ε is −0.60 + 3.4i at 10° from a and 0.60 + 3.3i at 23° from c."]}, "run_times": {"this_property": ["r²SCAN single point with independent-particle optics (20 atoms, 200 k-points, 100-point k-mesh for the optics, 203 bands, k·p interpolation between the k-points): 61 s on 16 vCPUs (Intel Xeon)."]}}